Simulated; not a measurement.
{"formula": "WMo2", "space_group": "I4/mmm", "property": "optical response and colour of a metal", "method": {"name": "r²SCAN", "program": "dft", "known_error": "In our tests on 21 metals, its reflectance near 633 nm missed the measured one by 4 percentage points in the median, but by 19 to 28 in copper, TiN and AuAl₂, and in an earlier test by 38 in VN."}, "notes": ["The spectrum is that of independent particles, without local fields or spin–orbit coupling. The free electrons' damping isn't calculated, but taken as 0.1 eV. The transitions between bands are smeared by 0.1 eV, and their lifetimes, which would smooth peaks and dips, are left out.", "A reflectance is a flat surface's at normal incidence, and the colour is that of its mirror reflection in daylight. They and ε are means over polarisations. The film is free-standing and has that mean ε, and the sunlight is AM1.5G. The sphere is far smaller than the wavelength, and a value for a range is a mean over photon energy.", "The lowest plasmon is taken as the first energy at which ε₁ rises through zero with an ε₂ under 2, or under 5 if that zero is sharp. The strongest peak of energy loss can lie far higher. Over 8 eV ε₁ often grazes zero, so the plasmon can be many eV wide, and another zero could have counted. Its energy hasn't been tested against measurement."], "structure": {"cell": {"a": 3.156, "c": 9.473}, "sites": [["W", "2a", 0, 0, 0], ["Mo", "4e", 0, 0, 0.3332]], "relaxed_in": "r²SCAN", "starting_structure": "a calculated one from the Alexandria database"}, "values": {"unscreened_plasma_energy_of_free_electrons_eV": 7.95, "polarisation_of_plasmon_and_onset": "none, as they are those of the mean ε", "lowest_plasmon_eV": 10.86, "interband_onset_eV": null, "reflectance_percent": {"450 nm": 59, "550 nm": 57, "633 nm": 58, "650 nm": 58}, "permittivity_at_633_nm": {"ε1": 3.1, "ε2": 29}, "interband_ε2": {"0.5 eV": 23, "0.75 eV": 22, "1 eV": 21, "1.25 eV": 18, "1.5 eV": 20, "2 eV": 28, "3 eV": 25, "5 eV": 27}, "colour_CIELAB": {"L*": 80, "a*": 1, "b*": -1, "C*": 2}, "sunlight_absorbed_by_an_opaque_piece_percent": 35, "daylight_through_a_10_nm_film_percent": 15, "width_of_hyperbolic_range_eV": 0.0, "absorption_of_a_small_sphere_in_water_um2_per_um3": {"400 to 700 nm": 9.1, "700 to 1350 nm": 4.9}, "mean_interband_ε2_from_800_to_2500_nm": 20}, "ground_state": {"method": "r²SCAN", "program": "dft", "energy_above_hull_meV_per_atom": 2, "magnetic_order": "none"}, "notes_on_the_results": {"notes": ["The mean ε₁ first rises through zero at 1.50 eV, but with an ε₂ of 22 that is too damped to count as a plasmon. The lowest zero that is sharp, or has little loss, is the plasmon at 10.86 eV.", "Up to 8 eV, the mean ε₂ of the transitions between bands has local peaks of 29 at 1.9 eV and 28 at 4.9 eV. It is already over 1 at 0.3 eV, the lowest energy that is looked at, so no onset is given. A clear window, in which it stays under 1 just above the plasmon, is looked for only where the plasmon lies under 5 eV.", "Between 0.5 and 5 eV, a small sphere of it in water absorbs with its most prominent peak at 1.44 eV, where its cross-section for each volume is 7.3 μm² per μm³ and ε is −2.7 + 21i for the polarisation that absorbs most. By 5 eV that cross-section has risen further, to 19. The sphere's plasmon needs ε₁ near −3.5 and a small ε₂.", "From 3.45 eV to 3.58 eV, ε₁ is negative for one polarisation and positive for another, and that is the widest of several such stretches. But to count as hyperbolic it has to be larger in size than ε₂ in both, and no such range is 0.05 eV wide. Within that stretch it comes nearest at 3.53 eV, where ε is −0.32 + 20i across c and 0.29 + 20i along c."]}, "run_times": {"this_property": ["r²SCAN single point with independent-particle optics (3 atoms, 1,200 k-points, 300-point k-mesh for the optics, 55 bands, k·p interpolation between the k-points): 62 s on 4 vCPUs (Intel Xeon)."]}}